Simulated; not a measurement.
{"formula": "Rb2KF6", "space_group": "Amm2", "property": "relaxed structure and formation energy", "method": {"name": "r²SCAN", "program": "dft", "known_error": "On oxides and halides in our tests, it missed measured formation enthalpies by 0.07 eV per atom and volumes by 1% on average. Its competing phases and elements may have used any of our builds. Put on one zero, their energies agreed within 0.13 meV per atom in nine of ten, but about one magnetic run in fifty ended in another state."}, "notes": ["A learned potential took the relaxation's first steps, and DFT finished it. No distortion of lower symmetry was looked for, except any that an order of spins or orbitals brings, so the crystal may be unstable against one.", "The hull is built from a list of measured and predicted phases of these elements, in the same method. Most of those were relaxed by a learned potential and then loosely by DFT, which in a few left the potential's cell as it was.", "A label such as F1 counts that element's sites, in the structure's order.", "The formation energy is relative to bcc Rb, bcc K and F₂ molecules.", "Its gap is called direct or indirect in the zone of the magnetic cell, which is twice as large as the crystal's primitive cell and folds its bands.", "Where the moments lie on non-metals, the gap in r²SCAN can be far narrower than a hybrid functional's.", "r²SCAN can choose the wrong magnetic order, or give one to a crystal that really has none."], "structure": {"cell": {"a": 3.698, "b": 13.615, "c": 7.071}, "sites": [["Rb", "4d", 0, 0.1643, 0], ["K", "2a", 0, 0, 0.5003], ["F", "4e", 0.5, 0.072, 0.254], ["F", "4e", 0.5, 0.0881, 0.7289], ["F", "4e", 0.5, 0.2322, 0.7283]], "relaxed_in": "r²SCAN", "before_relaxation": {"source": "a calculated one from the Alexandria database", "space_group": "Cmmm", "cell": {"a": 7.363, "b": 12.517, "c": 3.781}, "sites": [["Rb", "4i", 0, 0.3345, 0], ["K", "2a", 0, 0, 0], ["F", "4f", 0.25, 0.25, 0.5], ["F", "8q", 0.2374, 0.0825, 0.5]]}}, "values": {"formation_energy_eV_per_atom": -1.997, "energy_above_hull_meV_per_atom": 44, "cohesive_energy_eV_per_atom": 2.84, "band_gap_eV": 2.54, "gap_is_direct": false, "least_direct_gap_eV": 2.58, "density_g_per_cm3": 3.02, "volume_Å3_per_atom": 19.78, "magnetic_order": "antiferromagnetic", "kind_of_order_is_decided_in_this_method": true, "net_moment_μB_per_formula_unit": 0.0, "dimensions_of_bonding": 3, "is_polar": true, "nearest_neighbours_Å": {"F–F": 1.96, "K–F": 2.72, "Rb–F": 2.82}, "neighbours": {"Rb": "8 F at 2.82 to 2.87 Å", "K": "8 F (4 at 2.72 and 4 at 2.73 Å)", "F1": "1 F at 1.96 Å, 2 K at 2.72 Å and 2 Rb at 2.87 Å", "F2": "1 F at 1.96 Å, 2 K at 2.73 Å and 2 Rb at 2.86 Å", "F3": "1 F at 1.96 Å and 4 Rb (2 at 2.82 and 2 at 2.83 Å)"}, "shortest_distances_of_other_pairs_Å": {"Rb–Rb": 3.7, "K–K": 3.7}, "lowest_mixture_of_other_formulas": [{"formula": "RbF2", "space_group": "I4/mmm", "share_of_atoms": 0.667, "formation_energy_eV_per_atom": -2.038, "structure_is_from": "Alexandria"}, {"formula": "KF2", "space_group": "I4/mmm", "share_of_atoms": 0.333, "formation_energy_eV_per_atom": -2.048, "structure_is_from": "our own calculations"}], "energy_above_that_mixture_meV_per_atom": 44}, "notes_on_the_results": {"notes": ["The crystal's relaxation began in space group Cmmm with 9 atoms in the primitive cell, and didn't keep that symmetry."]}, "run_times": {"relaxation_and_ground_state": ["The learned potential PET-MAD, first guess at the structure, which DFT may not use (9 atoms): 11 s on 4 vCPUs (AMD EPYC).", "r²SCAN single point, 45 runs: from 5 s (9 atoms, 120 k-points, light settings) to 39 s (9 atoms, 120 k-points, spin-polarised, light settings) on 4 vCPUs (Intel Xeon), summing to 13 min.", "r²SCAN single point, 7 runs (spin-polarised): from 12 s (9 atoms, 512 k-points) to 31 s (18 atoms, 256 k-points) on 16 vCPUs (Intel Xeon), summing to 2.4 min.", "r²SCAN relaxation, 17 runs (spin-polarised): from 10 s (9 atoms, 112 k-points, 2 steps) to 42 s (18 atoms, 256 k-points, 4 steps) on 16 vCPUs (Intel Xeon), summing to 5.8 min.", "r²SCAN single point, 23 runs (spin-polarised, light settings): from 25 s (18 atoms, 60 k-points) to 2.6 min (9 atoms, 120 k-points) on 4 vCPUs (Intel Xeon), summing to 22 min.", "r²SCAN single point, 13 runs (spin-polarised): from 12 s (9 atoms, 64 k-points, light settings) to 74 s (18 atoms, 100 k-points) on 4 vCPUs (Intel Xeon), summing to 6.5 min.", "r²SCAN relaxation, 2 runs (18 atoms, 30 k-points, spin-polarised): 36 s (2 steps) and 88 s (6 steps) on 4 vCPUs (Intel Xeon).", "r²SCAN single point with band energies, 2 runs (18 atoms, 100 k-points, spin-polarised): 1.7 min (bands at 38 k-points) and 3.0 min (bands at 88 k-points) on 4 vCPUs (Intel Xeon).", "Together these used 5.4 vCPU-hours."]}}